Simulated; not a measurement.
{"material": "YSb on SiGe(001)", "family": "metallic compounds on silicon and germanium", "design": {"semiconductor": "SiGe", "face": "(001)", "contact": "YSb"}, "name": "YSb on SiGe(001)", "semiconductor": "SiGe", "semiconductor_face": "(001)", "contact": "YSb", "contact_structure": "rock salt", "contact_space_group": "Fm-3m", "spin": "none, so any magnetic order is left out", "terminating_element": null, "segregated_element": null, "method": "Periodic cells of alternating semiconductor and contact, each with two interfaces and its own orientation of the contact, which takes the strain. The learned potential PET-MAD chose each cell's endings and arrangement. Our DFT code then relaxed all but the semiconductor's middle in r²SCAN (PAW, 480 eV). A barrier joins r²SCAN's Fermi level to the bulk's HSE06 band edges through the electrostatic potential in that middle, with spin–orbit coupling in the valence edge. It and the interface energy are means of the cell's two interfaces. The interface energy is against the bulk semiconductor and the strained contact, whose strain energy is the learned potential's, at the chemical potentials given, which are in the middle of any range that is left free, and against the pure element for any added atoms. That with no reservoir has each cell at the potentials that favour it least, of those that the two crystals allow. A relaxation has settled once its forces are under 0.12 eV/Å and the next step promises under 0.03 eV, or once they are under 0.35 eV/Å and two steps have gained under 0.03 eV.", "check_against_measurements": {"summary": "This method failed its comparison with measurements on such contacts. Against published barriers of 12 compound contacts on Si and Ge, half of them sputtered nitrides and most with one reading, it was 0.30 eV off (root mean square). The difference between two contacts was 0.36 eV off, which is worse than the 0.26 eV of predicting none, and had the right sign in only 7 of 18 pairs that differ by 0.2 eV or more. Three of the nitrides, including the worst miss, had an amorphous layer at the interface, which the calculation lacks, but it fails without them too. SiGe and interface energies are unchecked. So these values are this method's, and aren't known to be a real contact's.", "properties": {}}, "notes": ["with one cell, the barrier is that of the arrangement found, and another search could give a different one", "every interface is clean and at 0 K; the search lets the outer 3 to 4 Å of each crystal mix, which for a reactive metal can take up most or all of the contact, as that may be only 11 Å thick", "the search is short and can miss the lowest arrangement, and the barriers have no image lowering or band bending", "the k-mesh is shifted to leave out the zone's centre, so states at a band's very edge aren't sampled; a negative barrier means that the Fermi level lies in the band, and its size is rough", "VASP supplied the band edges' small steps from the k-mesh to the true extrema, and the spin–orbit shift", "SiGe is an ordered crystal, which stands for the alloy with equal parts"], "electron_barrier_eV": 0.53, "hole_barrier_eV": 0.5, "hse06_band_gap_eV": 1.03, "interface_energy_J_per_m2": 0.92, "interface_energy_with_no_reservoir_J_per_m2": 1.22, "values_are": "means over the cells", "cells_without_a_result": 0, "barrier_standard_error_eV": 0.14, "barrier_standard_error_is": "from the 0.14 eV by which such a contact's cells usually scatter", "chemical_potentials_against_the_elements_eV": {"Si": 0.01, "Ge": 0.01, "Y": -1.42, "Sb": -1.42}, "cells": [{"contact_face": "(100)", "contact_strains_percent": [-0.2, -0.2], "area_angstrom2": 76.9, "formula": "Ge45Sb20Si40Y22", "electron_barrier_eV": 0.53, "hole_barrier_eV": 0.5, "interface_energy_J_per_m2": 0.92, "k_mesh": [4, 4, 1], "largest_force_eV_per_angstrom": 0.058, "relaxation_settled": true, "thickest_mixed_layer_angstrom": 0.3, "contact_atoms": 42, "contact_atoms_over_3.6_angstrom_from_the_semiconductors": 26, "structure_from_the_learned_potential": {"lattice_angstrom": [[3.921, 7.841, 0.0], [-7.841, 3.921, 0.0], [-1.543, -3.358, 40.14]], "species": ["Sb", "Sb", "Y", "Sb", "Y", "Y", "Y", "Sb", "Ge", "Ge", "Ge", "Ge", "Ge", "Y", "Si", "Si", "Si", "Si", "Si", "Ge", "Ge", "Ge", "Ge", "Ge", "Si", "Si", "Si", "Si", "Si", "Ge", "Ge", "Ge", "Ge", "Ge", "Si", "Si", "Si", "Si", "Si", "Ge", "Ge", "Ge", "Ge", "Ge", "Si", "Si", "Si", "Si", "Si", "Ge", "Ge", "Ge", "Ge", "Ge", "Si", "Si", "Si", "Si", "Si", "Ge", "Ge", "Ge", "Ge", "Ge", "Si", "Si", "Si", "Si", "Si", "Ge", "Ge", "Ge", "Ge", "Ge", "Si", "Si", "Si", "Si", "Si", "Ge", "Ge", "Ge", "Ge", "Ge", "Si", "Si", "Si", "Si", "Si", "Y", "Ge", "Ge", "Ge", "Ge", "Ge", "Sb", "Y", "Y", "Y", "Sb", "Y", "Sb", "Sb", "Y", "Y", "Y", "Y", "Sb", "Sb", "Sb", "Sb", "Y", "Y", "Y", "Y", "Sb", "Sb", "Sb", "Sb", "Y", "Y", "Y", "Y", "Sb", "Sb", "Sb", "Sb"], "cartesian_positions_angstrom": [[2.095, 5.304, -13.284], [-1.939, 7.302, -13.245], [-4.813, 6.298, -13.303], [-3.761, 3.413, -13.172], [-2.871, 10.177, -13.18], [0.937, 8.195, -13.078], [-0.744, 4.449, -13.014], [0.042, 1.334, -12.925], [-0.079, 2.692, -10.524], [-3.909, 9.344, -10.476], [0.035, 6.177, -10.452], [-3.919, 6.757, -10.474], [-0.01, 8.863, -10.357], [-3.949, 3.897, -10.175], [-5.944, 6.038, -9.157], [-1.918, 1.868, -9.136], [-1.967, 6.029, -9.075], [-1.976, 9.617, -9.036], [2.0, 5.852, -9.055], [-5.88, 3.94, -7.747], [-2.0, 3.92, -7.716], [2.037, 7.808, -7.652], [1.916, 3.939, -7.602], [-1.958, 7.815, -7.477], [0.066, 7.838, -6.23], [-3.938, 3.931, -6.28], [-3.966, 7.839, -6.206], [0.047, -0.002, -6.262], [-0.051, 3.926, -6.261], [-3.921, 1.96, -4.852], [-3.921, 5.881, -4.852], [-3.921, 9.802, -4.852], [0.0, 1.96, -4.852], [0.0, 5.881, -4.852], [1.96, 5.881, -3.465], [-1.96, 1.96, -3.465], [-1.96, 5.881, -3.465], [-1.96, 9.802, -3.465], [-5.881, 5.881, -3.465], [1.96, 7.841, -2.079], [-1.96, 3.921, -2.079], [-1.96, 7.841, -2.079], [-5.881, 3.921, -2.079], [1.96, 3.921, -2.079], [-3.921, 7.841, -0.693], [0.0, 0.0, -0.693], [0.0, 3.921, -0.693], [0.0, 7.841, -0.693], [-3.921, 3.921, -0.693], [-3.921, 9.802, 0.693], [0.0, 1.96, 0.693], [0.0, 5.881, 0.693], [-3.921, 1.96, 0.693], [-3.921, 5.881, 0.693], [-1.96, 5.881, 2.079], [-1.96, 9.802, 2.079], [-5.881, 5.881, 2.079], [1.96, 5.881, 2.079], [-1.96, 1.96, 2.079], [-1.96, 7.841, 3.465], [-5.881, 3.921, 3.465], [1.96, 3.921, 3.465], [1.96, 7.841, 3.465], [-1.96, 3.921, 3.465], [0.0, 3.921, 4.852], [0.0, 7.841, 4.852], [-3.921, 3.921, 4.852], [-3.921, 7.841, 4.852], [0.0, 0.0, 4.852], [0.016, 5.87, 6.232], [-3.914, 1.958, 6.237], [-3.933, 5.886, 6.233], [-3.931, 9.805, 6.256], [-0.004, 1.959, 6.26], [-1.956, 5.832, 7.578], [-1.954, 9.863, 7.616], [-1.969, 1.904, 7.659], [-5.88, 5.924, 7.657], [1.946, 5.857, 7.679], [-1.924, 7.833, 8.858], [-1.982, 3.878, 8.988], [-5.846, 3.989, 9.042], [1.96, 7.794, 9.111], [1.94, 3.913, 9.146], [-3.731, 7.819, 10.411], [-0.144, 7.822, 10.465], [-3.892, 3.95, 10.444], [-7.752, 3.954, 10.525], [-0.162, 3.852, 10.548], [1.992, 5.84, 11.59], [-2.981, 9.778, 11.736], [-0.875, 5.872, 11.864], [-0.287, 9.825, 11.838], [-3.465, 5.887, 11.861], [-0.74, 1.869, 11.914], [0.62, 1.996, 14.308], [1.419, 9.049, 14.4], [-2.341, 10.72, 14.467], [-4.302, 6.924, 14.568], [2.451, 6.036, 14.588], [-0.432, 4.973, 14.694], [-1.427, 7.852, 14.645], [-3.362, 4.046, 14.651], [-3.416, 3.98, 17.682], [0.472, 2.003, 17.572], [-1.46, 7.906, 17.684], [2.457, 5.953, 17.689], [-2.451, 10.852, 17.608], [1.482, 8.887, 17.618], [-4.434, 6.927, 17.661], [-0.467, 4.953, 17.747], [1.486, 8.884, 20.765], [-2.443, 10.845, 20.711], [-0.475, 4.966, 20.819], [-4.403, 6.927, 20.765], [-1.461, 7.907, 20.775], [2.458, 5.949, 20.81], [-3.423, 3.987, 20.775], [0.498, 2.026, 20.704], [2.441, 5.962, 23.938], [-1.449, 7.897, 23.876], [0.498, 2.009, 23.814], [-3.417, 3.976, 23.858], [-0.475, 4.964, 23.924], [-4.404, 6.948, 23.87], [1.479, 8.875, 23.914], [-2.455, 10.823, 23.785]]}, "structure_relaxed_in_r2scan": {"lattice_angstrom": [[3.921, 7.841, 0.0], [-7.841, 3.921, 0.0], [-1.562, -3.365, 40.154]], "species": ["Sb", "Sb", "Y", "Sb", "Y", "Y", "Y", "Sb", "Ge", "Ge", "Ge", "Ge", "Ge", "Y", "Si", "Si", "Si", "Si", "Si", "Ge", "Ge", "Ge", "Ge", "Ge", "Si", "Si", "Si", "Si", "Si", "Ge", "Ge", "Ge", "Ge", "Ge", "Si", "Si", "Si", "Si", "Si", "Ge", "Ge", "Ge", "Ge", "Ge", "Si", "Si", "Si", "Si", "Si", "Ge", "Ge", "Ge", "Ge", "Ge", "Si", "Si", "Si", "Si", "Si", "Ge", "Ge", "Ge", "Ge", "Ge", "Si", "Si", "Si", "Si", "Si", "Ge", "Ge", "Ge", "Ge", "Ge", "Si", "Si", "Si", "Si", "Si", "Ge", "Ge", "Ge", "Ge", "Ge", "Si", "Si", "Si", "Si", "Si", "Y", "Ge", "Ge", "Ge", "Ge", "Ge", "Sb", "Y", "Y", "Y", "Sb", "Y", "Sb", "Sb", "Y", "Y", "Y", "Y", "Sb", "Sb", "Sb", "Sb", "Y", "Y", "Y", "Y", "Sb", "Sb", "Sb", "Sb", "Y", "Y", "Y", "Y", "Sb", "Sb", "Sb", "Sb"], "cartesian_positions_angstrom": [[2.088, 5.336, -13.265], [-1.888, 7.318, -13.252], [-4.761, 6.347, -13.296], [-3.777, 3.447, -13.165], [-2.867, 10.178, -13.177], [0.973, 8.267, -13.093], [-0.748, 4.452, -13.001], [0.086, 1.354, -12.938], [-0.09, 2.658, -10.511], [-3.9, 9.303, -10.446], [0.02, 6.211, -10.45], [-3.942, 6.742, -10.44], [-0.006, 8.862, -10.342], [-3.93, 3.891, -10.175], [-5.956, 6.023, -9.12], [-1.92, 1.854, -9.1], [-1.97, 6.023, -9.057], [-1.965, 9.63, -9.01], [1.992, 5.839, -9.058], [-5.894, 3.933, -7.726], [-1.991, 3.913, -7.702], [2.023, 7.788, -7.646], [1.922, 3.941, -7.593], [-1.955, 7.814, -7.477], [0.062, 7.834, -6.224], [-3.937, 3.931, -6.278], [-3.959, 7.84, -6.201], [0.024, -0.008, -6.25], [-0.034, 3.927, -6.249], [-3.921, 1.96, -4.852], [-3.921, 5.881, -4.852], [-3.921, 9.802, -4.852], [0.0, 1.96, -4.852], [0.0, 5.881, -4.852], [1.96, 5.881, -3.465], [-1.96, 1.96, -3.465], [-1.96, 5.881, -3.465], [-1.96, 9.802, -3.465], [-5.881, 5.881, -3.465], [1.96, 7.841, -2.079], [-1.96, 3.921, -2.079], [-1.96, 7.841, -2.079], [-5.881, 3.921, -2.079], [1.96, 3.921, -2.079], [-3.921, 7.841, -0.693], [0.0, 0.0, -0.693], [0.0, 3.921, -0.693], [0.0, 7.841, -0.693], [-3.921, 3.921, -0.693], [-3.921, 9.802, 0.693], [0.0, 1.96, 0.693], [0.0, 5.881, 0.693], [-3.921, 1.96, 0.693], [-3.921, 5.881, 0.693], [-1.96, 5.881, 2.079], [-1.96, 9.802, 2.079], [-5.881, 5.881, 2.079], [1.96, 5.881, 2.079], [-1.96, 1.96, 2.079], [-1.96, 7.841, 3.465], [-5.881, 3.921, 3.465], [1.96, 3.921, 3.465], [1.96, 7.841, 3.465], [-1.96, 3.921, 3.465], [0.0, 3.921, 4.852], [0.0, 7.841, 4.852], [-3.921, 3.921, 4.852], [-3.921, 7.841, 4.852], [0.0, 0.0, 4.852], [0.018, 5.872, 6.232], [-3.918, 1.958, 6.23], [-3.924, 5.885, 6.225], [-3.931, 9.803, 6.256], [0.001, 1.959, 6.257], [-1.955, 5.837, 7.572], [-1.949, 9.858, 7.609], [-1.972, 1.922, 7.639], [-5.865, 5.904, 7.639], [1.947, 5.858, 7.675], [-1.932, 7.836, 8.857], [-1.98, 3.882, 8.975], [-5.822, 3.98, 9.028], [1.966, 7.806, 9.09], [1.95, 3.9, 9.12], [-3.745, 7.831, 10.4], [-0.144, 7.821, 10.44], [-3.877, 3.943, 10.442], [-7.732, 3.955, 10.477], [-0.143, 3.838, 10.506], [1.997, 5.864, 11.569], [-2.979, 9.796, 11.721], [-0.857, 5.852, 11.827], [-0.327, 9.811, 11.832], [-3.417, 5.889, 11.834], [-0.699, 1.859, 11.893], [0.606, 2.026, 14.318], [1.425, 9.032, 14.38], [-2.388, 10.752, 14.476], [-4.3, 6.921, 14.565], [2.436, 5.999, 14.559], [-0.463, 5.024, 14.678], [-1.44, 7.896, 14.642], [-3.374, 4.028, 14.631], [-3.428, 3.989, 17.686], [0.471, 2.023, 17.604], [-1.459, 7.92, 17.703], [2.458, 5.971, 17.669], [-2.45, 10.862, 17.612], [1.478, 8.897, 17.613], [-4.422, 6.932, 17.653], [-0.479, 4.968, 17.725], [1.482, 8.884, 20.766], [-2.452, 10.841, 20.725], [-0.479, 4.967, 20.809], [-4.41, 6.933, 20.767], [-1.464, 7.906, 20.782], [2.453, 5.947, 20.795], [-3.426, 3.986, 20.77], [0.498, 2.022, 20.722], [2.452, 5.965, 23.915], [-1.446, 7.901, 23.892], [0.491, 2.024, 23.819], [-3.412, 3.975, 23.845], [-0.472, 4.966, 23.924], [-4.4, 6.937, 23.883], [1.482, 8.88, 23.918], [-2.445, 10.837, 23.81]]}}], "notes_on_the_results": {"notes": ["the search could add or remove atoms at the chemical potentials given, as if from a reservoir, and the interface energy includes what that gained; had the two crystals been their only source, with pure elements left over, the same cells would give 1.22 J/m², or less if those elements reacted in turn"]}, "run_times": ["structure search with the learned potential PET-MAD (127 atoms): 506 s on 16 vCPUs (AMD EPYC).", "r²SCAN relaxation in our DFT code (127 atoms): 235 s on 16 vCPUs (AMD EPYC).", "r²SCAN single point in our DFT code (127 atoms): 950 s on 16 vCPUs (AMD EPYC)."]}